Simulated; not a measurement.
{"formula": "Na3FeS3", "space_group": "P2_1/c", "property": "Bader charges", "method": {"name": "r²SCAN, with Bader's analysis of the density", "program": "our DFT code", "known_error": "In our tests on over 100 crystals, our DFT code's and VASP's mean charges of an element differed by 0.01 e in the median, and by about 0.3 e at most, in perchlorates, where our DFT code's match a calculation with all the electrons."}, "notes": ["Sites are numbered by element in the order of the structure's list, and are given only where an element's atoms differ by 0.05 e or more.", "A Bader charge is not an oxidation state: in a salt it's usually smaller, and in an alloy it also counts how the atoms share the space.", "Our own script averages the atoms' charges, and gives any maximum of the density on a bond between two like atoms of a non-metal or metalloid to those atoms.", "The remaining notes are on the crystal's structure and ground state.", "r²SCAN can choose the wrong magnetic order, or give one to a crystal that really has none."], "caution": "The crystal's structure or ground state is in some doubt; see the notes after the results.", "values": {"mean_charges_e": {"Na": 0.86, "Fe": 1.13, "S": -1.24}, "charges_of_unlike_sites_e": {"S1": -1.3, "S2": -1.31, "S3": -1.1}, "mean_basin_volumes_Å3": {"Na": 9.8, "Fe": 11.6, "S": 37.3}}, "structure": {"cell": {"a": 7.116, "b": 6.855, "c": 14.441, "beta": 119.91}, "sites": [["Na", "4e", 0.0563, 0.018, 0.2829], ["Na", "4e", 0.2732, 0.5127, 0.614], ["Na", "4e", 0.3061, 0.0129, 0.596], ["Fe", "4e", 0.3445, 0.6315, 0.4227], ["S", "4e", 0.0544, 0.7486, 0.4263], ["S", "4e", 0.3455, 0.7296, 0.2748], ["S", "4e", 0.3438, 0.2015, 0.9271]], "relaxed_in": "r²SCAN", "starting_structure": "a calculated one from the Materials Project"}, "ground_state": {"method": "r²SCAN", "program": "our DFT code", "energy_above_hull_meV_per_atom": 0, "magnetic_order": "antiferromagnetic"}, "notes_on_the_results": {"notes": ["The remaining notes are on the crystal's structure and ground state.", "Without a U, the gap in r²SCAN of a compound with moments on an open d shell can be several times too narrow."]}, "run_times": {"this_property": ["Our DFT code, r²SCAN single point with Bader charges (28 atoms, 64 k-points, spin-polarised): 97 s on 16 vCPUs (AMD EPYC)."]}}